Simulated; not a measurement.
{"formula": "BaAg2ZnF8", "space_group": "P-1", "property": "band gap", "method": {"name": "HSE06, without phonons or spin–orbit coupling", "program": "dft", "known_error": "We have no test on such magnets, and in our tests on 44 magnetic insulators of 3d metals HSE06 missed the measured gap by 0.7 eV on average."}, "notes": ["Whether the gap is direct is judged in the zone of the magnetic cell, which is twice as large as the crystal's primitive cell and folds its bands.", "The remaining notes are on the crystal's structure and ground state.", "r²SCAN can choose the wrong magnetic order, or give one to a crystal that really has none."], "values": {"band_gap_eV": 2.84, "gap_type": "indirect", "least_direct_gap_eV": 2.87, "sizes_of_the_largest_moments_within_atomic_spheres_μB": {"Ag": 0.61}}, "structure": {"cell": {"a": 4.574, "b": 5.212, "c": 7.721, "alpha": 84.26, "beta": 91.31, "gamma": 87.13}, "sites": [["Ag", "2i", 0.4709, 0.4885, 0.2841], ["Ba", "1a", 0, 0, 0], ["Zn", "1b", 0, 0, 0.5], ["F", "2i", 0.1296, 0.7657, 0.3152], ["F", "2i", 0.1587, 0.7692, 0.7221], ["F", "2i", 0.3369, 0.2309, 0.4859], ["F", "2i", 0.4532, 0.2685, 0.9402]], "relaxed_in": "r²SCAN", "starting_structure": "a calculated one from the Alexandria database"}, "ground_state": {"method": "r²SCAN", "program": "dft", "energy_above_hull_meV_per_atom": 62, "band_gap_eV": 1.08, "magnetic_order": "antiferromagnetic"}, "run_times": {"this_property": ["HSE06 single point with band energies (24 atoms, 24 k-points, bands at 4 k-points, spin-polarised): 79 s on 16 vCPUs (AMD EPYC)."]}}